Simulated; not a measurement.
{"formula": "CaMo6S8", "space_group": "R-3", "property": "vacancy", "of": {"defect": "Mo vacancy", "charge": 0}, "method": {"name": "r²SCAN supercell, relaxed in a fixed cell", "program": "dft", "known_error": "In 25 pure metals the vacancy's energy was 0.3 eV from the measured one on average and up to 1.1 eV off; no alloy or metallic compound was checked, and of magnetic compounds only two oxides, whose O vacancies were 0.3 and 0.9 eV too high."}, "notes": ["It is in a supercell of 60 atoms that repeats every 11.3 Å.", "In the compound the chemical potential of Mo is at most its element's, and wherever it is lower, the vacancy costs less by as much."], "structure": {"cell": {"a": 9.242, "c": 11.374}, "sites": [["Ca", "3a", 0, 0, 0], ["Mo", "18f", 0.0158, 0.1728, 0.4024], ["S", "6c", 0, 0, 0.2396], ["S", "18f", 0.0068, 0.3777, 0.251]], "relaxed_in": "r²SCAN", "starting_structure": "a calculated one from the Materials Project"}, "values": {"formation_energy_with_its_atom_put_in_its_element_eV": 2.57, "the_same_with_no_atom_moved_eV": 2.95, "element_as": "bcc Mo (space group Im-3m)", "change_of_net_moment_muB": 0.0}, "ground_state": {"method": "r²SCAN", "program": "dft", "energy_above_hull_meV_per_atom": 0, "magnetic_order": "none"}, "notes_on_the_results": {"notes": ["Relaxing moves the nearest atoms: 5 S by between 0.11 Å inwards and 0.04 Å outwards; 4 Mo by 0.02 Å inwards on average.", "A learned potential (PET-OMat) gave DFT its first guess, and found no other low minimum by pushing the atoms around this vacancy. From the undistorted crystal, DFT reached the same energy.", "The remaining notes are on the crystal's structure and ground state.", "The ground state's Fermi level lies about 0.3 eV below a gap of about 1.3 eV, with 2 holes between them for every 15 atoms."]}, "run_times": {"this_property": ["The learned potential PET-OMat, relaxations of a supercell with a vacancy (59 atoms, 1 defect position): 34 s on 16 vCPUs (AMD EPYC).", "r²SCAN relaxation in a fixed cell, 3 runs (3×3×3 k-mesh): from 96 s (60 atoms, 6 steps) to 2.0 min (59 atoms, 8 steps) on 16 vCPUs (AMD EPYC), summing to 5.4 min.", "r²SCAN single point, 7 runs: from 12 s (15 atoms, 500 k-points) to 7.7 min (59 atoms, 3×3×3 k-mesh, spin-polarised) on 16 vCPUs (AMD EPYC), summing to 28 min.", "r²SCAN single point (15 atoms, 108 k-points): 13 s on 4 vCPUs (AMD EPYC).", "Together these used 9.0 vCPU-hours.", "Its runs, timed or not, include those on the perfect crystal, but not any shared ones behind its element's energy."]}}